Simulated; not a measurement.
{"material": "amorphous Hf₀.₆Nb₀.₄O₂.₂ on SiGe₃", "family": "amorphous insulators on silicon, germanium and other cubic channels", "design": {"channel": "SiGe3", "host": "Hf", "guest": "Nb", "share": 0.4, "nitrogen": 0}, "what": "one periodic stack of amorphous Hf₀.₆Nb₀.₄O₂.₂ and SiGe₃(001), with two interfaces", "formula": "Hf21Nb14Ge64O93Si24", "method": "A stack is periodic, with two abrupt interfaces on SiGe₃(001), and has no native oxide, interlayer, hydrogen or fixed charge. The insulator has just enough extra anions to take the electrons of the faces' cut bonds. The channel is an unstrained, ordered cell of eight atoms, and not a random alloy. The insulator was melted and quenched between the faces by the learned potential PET-MAD, with every mass set to 25 u, under restraints that keep the channel whole, its back bonds free of anions, the anions apart and the film unpolarised. Then r²SCAN relaxed it for up to about eight steps at one k-point, with the channel's inner planes held, and lined up the two sides by the potentials at their atoms. The insulator's edges are medians over 6 cells of the glass alone, which PET-MAD quenched and r²SCAN relaxed. They are from PBE0 with 1/ε∞ of exact exchange, in one snapshot of PET-MAD's zero-point and 300 K vibrations. The channel's edges are HSE06's at r²SCAN's lattice, with the valence edge raised as spin–orbit coupling raises r²SCAN's. The code is our DFT code, but for the channel's lattice and spin–orbit shift and the glass's ε∞, which are VASP's.", "check_against_measurements": {"summary": "This method failed its check, against internal photoemission from one group on 12 channels and photoemission from seven groups on silicon. Between channels, a change in the insulator's conduction edge over the channel's valence edge was 0.68 eV off (root mean square), where 0.5 was allowed and predicting no change gives 0.70. A change of insulator was 0.69 eV off for electrons, against 0.64, and 0.87 for holes, against 0.92. Without silica, both were about twice as far off as predicting no change. Against internal photoemission, the conduction edges of insulators other than silica lay 0.5 eV too low on silicon, on average, and 0.5 eV too high on germanium. Barriers for holes were 0.7 eV too high on average, and Al₂O₃'s and HfO₂'s on silicon 0.9 to 2.3 eV too high. Nine of the alloy channels weren't compared, SiGe among them. The channel's gap, which the barrier for electrons subtracts, is unchecked, as are the density, the permittivity and the bonds.", "properties": {}}, "caveats": ["The potential feels no long-range field, and it sets where the ions near the interface end up, and so the interface's dipole. Melting eight pairs again in r²SCAN moved their mean barriers by up to 0.7 eV, and the standard errors leave that out.", "A stack has a gap if r²SCAN gives it over 0.3 eV at its one k-point. The others are averaged in, and the mean is unsound if they are the majority.", "By our own rule, a cell is partly crystallised if its cations' strongest Bragg peak is over half a perfect crystal's. Glassy ones have 0.15 to 0.4 of it, and some lie between.", "The hybrid's gaps of these glasses can miss those of real films by about 2 eV either way. Silica's is 9.9 eV against a measured 8.9 (Afanas'ev and Stesmans, 2000)."], "this_stack": {"electron_barrier_ev": 2.103, "hole_barrier_ev": 2.592, "r2scan_gap_at_one_k_point_ev": 0.445}, "mean_of_all_stacks": {"electron_barrier_ev": 1.458, "hole_barrier_ev": 3.238, "percent_with_a_gap": 100.0}, "partly_crystallised": false, "strongest_bragg_peak_of_the_cations": 0.428, "mean_atom_of_the_channel_faces": {"bonds_to_insulator_anions": 1.938, "bonds_to_insulator_cations": 0.0, "bonds_along_the_face": 0.0, "share_with_under_four_bonds": 0.062}, "largest_force_left_ev_angstrom": 0.351, "quench_ps": 14.1, "structure_from_learned_potential": {"lattice_angstrom": [[11.229, 0.0, 0.0], [0.0, 11.229, 0.0], [0.0, 0.0, 32.404]], "sites_fractional": [["Ge", 0.9964, 0.9905, 0.4467], ["Ge", 0.2642, 0.271, 0.4306], ["Ge", 0.9882, 0.4748, 0.4333], ["Ge", 0.2641, 0.7715, 0.4323], ["Ge", 0.4852, 0.9714, 0.4315], ["Ge", 0.7692, 0.2763, 0.4286], ["Ge", 0.4878, 0.4815, 0.4296], ["Ge", 0.7655, 0.7828, 0.4314], ["Ge", 0.3726, 0.1205, 0.3906], ["Ge", 0.3716, 0.626, 0.3897], ["Ge", 0.8806, 0.1155, 0.3931], ["Ge", 0.8737, 0.6248, 0.3928], ["Si", 0.1268, 0.3769, 0.3867], ["Si", 0.1224, 0.8859, 0.3913], ["Si", 0.6301, 0.3822, 0.3854], ["Si", 0.6288, 0.8806, 0.3855], ["Si", 0.2479, 0.999, 0.3474], ["Si", 0.2492, 0.502, 0.3465], ["Si", 0.7516, 0.0053, 0.3464], ["Si", 0.753, 0.5055, 0.3462], ["Ge", 0.9988, 0.2475, 0.3477], ["Ge", 0.003, 0.7513, 0.3492], ["Ge", 0.5017, 0.2483, 0.3476], ["Ge", 0.5015, 0.7493, 0.3468], ["Ge", 0.1264, 0.1236, 0.3032], ["Ge", 0.3736, 0.3764, 0.3032], ["Ge", 0.1264, 0.6236, 0.3032], ["Ge", 0.3736, 0.8764, 0.3032], ["Ge", 0.6264, 0.1236, 0.3032], ["Ge", 0.8736, 0.3764, 0.3032], ["Ge", 0.6264, 0.6236, 0.3032], ["Ge", 0.8736, 0.8764, 0.3032], ["Ge", 0.0014, 0.9986, 0.2589], ["Ge", 0.2486, 0.2514, 0.2589], ["Ge", 0.0014, 0.4986, 0.2589], ["Ge", 0.2486, 0.7514, 0.2589], ["Ge", 0.5014, 0.9986, 0.2589], ["Ge", 0.7486, 0.2514, 0.2589], ["Ge", 0.5014, 0.4986, 0.2589], ["Ge", 0.7486, 0.7514, 0.2589], ["Ge", 0.3736, 0.1236, 0.2156], ["Ge", 0.3736, 0.6236, 0.2156], ["Ge", 0.8736, 0.1236, 0.2156], ["Ge", 0.8736, 0.6236, 0.2156], ["Si", 0.1264, 0.3764, 0.2156], ["Si", 0.1264, 0.8764, 0.2156], ["Si", 0.6264, 0.3764, 0.2156], ["Si", 0.6264, 0.8764, 0.2156], ["Si", 0.2486, 0.9986, 0.1733], ["Si", 0.2486, 0.4986, 0.1733], ["Si", 0.7486, 0.9986, 0.1733], ["Si", 0.7486, 0.4986, 0.1733], ["Ge", 0.0014, 0.2514, 0.1733], ["Ge", 0.0014, 0.7514, 0.1733], ["Ge", 0.5014, 0.2514, 0.1733], ["Ge", 0.5014, 0.7514, 0.1733], ["Ge", 0.1264, 0.1236, 0.13], ["Ge", 0.3736, 0.3764, 0.13], ["Ge", 0.1264, 0.6236, 0.13], ["Ge", 0.3736, 0.8764, 0.13], ["Ge", 0.6264, 0.1236, 0.13], ["Ge", 0.8736, 0.3764, 0.13], ["Ge", 0.6264, 0.6236, 0.13], ["Ge", 0.8736, 0.8764, 0.13], ["Ge", 0.0042, 0.9982, 0.0859], ["Ge", 0.2454, 0.2559, 0.0868], ["Ge", 0.9994, 0.5029, 0.0836], ["Ge", 0.2481, 0.752, 0.0829], ["Ge", 0.4979, 0.0008, 0.0845], ["Ge", 0.7443, 0.257, 0.0851], ["Ge", 0.4978, 0.4971, 0.0843], ["Ge", 0.7481, 0.7546, 0.0869], ["Ge", 0.3635, 0.1264, 0.0437], ["Ge", 0.3631, 0.6131, 0.0398], ["Ge", 0.8712, 0.1255, 0.0471], ["Ge", 0.868, 0.631, 0.0417], ["Si", 0.1287, 0.3804, 0.0419], ["Si", 0.1312, 0.8854, 0.0393], ["Si", 0.6258, 0.3796, 0.0392], ["Si", 0.6298, 0.8795, 0.0435], ["Si", 0.2285, 0.0335, 0.9963], ["Si", 0.2608, 0.4701, 0.9928], ["Si", 0.7597, 0.0012, 0.0032], ["Si", 0.7291, 0.5266, 0.9989], ["Ge", 0.0124, 0.235, 0.0045], ["Ge", 0.9741, 0.7851, 0.0002], ["Ge", 0.4747, 0.2642, 0.9998], ["Ge", 0.5218, 0.7253, 0.0064], ["Nb", 0.4281, 0.6548, 0.6026], ["O", 0.3291, 0.8372, 0.8206], ["Nb", 0.8658, 0.3957, 0.912], ["O", 0.3291, 0.6093, 0.7944], ["O", 0.4291, 0.2225, 0.5112], ["O", 0.6336, 0.2771, 0.6275], ["Nb", 0.5758, 0.1599, 0.5076], ["Nb", 0.9026, 0.0319, 0.7413], ["O", 0.1029, 0.0137, 0.7311], ["O", 0.7708, 0.9398, 0.7706], ["O", 0.088, 0.1561, 0.8513], ["O", 0.3829, 0.3712, 0.4415], ["O", 0.0837, 0.5419, 0.7558], ["O", 0.9077, 0.2716, 0.6329], ["O", 0.7436, 0.7567, 0.8353], ["Hf", 0.3972, 0.885, 0.9195], ["O", 0.1155, 0.5316, 0.8494], ["O", 0.4333, 0.7885, 0.6388], ["O", 0.7953, 0.3794, 0.5641], ["O", 0.3739, 0.383, 0.9873], ["O", 0.5317, 0.1919, 0.8723], ["Hf", 0.3764, 0.993, 0.7862], ["O", 0.9862, 0.1967, 0.7369], ["O", 0.4992, 0.7711, 0.8809], ["O", 0.8541, 0.4132, 0.8037], ["O", 0.8666, 0.9126, 0.9851], ["O", 0.0862, 0.3361, 0.7987], ["Hf", 0.1852, 0.5981, 0.5252], ["O", 0.6746, 0.7574, 0.4745], ["Nb", 0.3785, 0.1726, 0.9013], ["O", 0.0212, 0.3527, 0.8878], ["Hf", 0.6304, 0.876, 0.8605], ["O", 0.4628, 0.5086, 0.6267], ["O", 0.9725, 0.2797, 0.9544], ["O", 0.1865, 0.7213, 0.7253], ["Nb", 0.7741, 0.2484, 0.5949], ["O", 0.2026, 0.2274, 0.4764], ["O", 0.9733, 0.8602, 0.8618], ["Nb", 0.0843, 0.0061, 0.6622], ["O", 0.5527, 0.6676, 0.5646], ["O", 0.4435, 0.3841, 0.78], ["O", 0.3612, 0.2877, 0.5885], ["O", 0.0967, 0.7888, 0.8077], ["Hf", 0.3381, 0.3047, 0.7354], ["O", 0.6436, 0.1554, 0.5579], ["O", 0.0402, 0.9896, 0.6095], ["O", 0.6162, 0.4604, 0.854], ["O", 0.6993, 0.0834, 0.9688], ["O", 0.9683, 0.8457, 0.7471], ["O", 0.8792, 0.3698, 0.4523], ["O", 0.2628, 0.7929, 0.8917], ["O", 0.2108, 0.7067, 0.477], ["O", 0.172, 0.3474, 0.7166], ["O", 0.7524, 0.9147, 0.906], ["Hf", 0.0381, 0.172, 0.589], ["O", 0.9663, 0.0377, 0.7958], ["O", 0.0977, 0.9947, 0.9097], ["O", 0.1141, 0.1192, 0.9845], ["O", 0.2199, 0.241, 0.918], ["Nb", 0.1802, 0.5369, 0.7067], ["O", 0.8327, 0.5198, 0.8772], ["O", 0.8996, 0.6321, 0.8019], ["Hf", 0.2606, 0.2724, 0.5354], ["O", 0.3531, 0.3198, 0.8664], ["Nb", 0.6549, 0.0729, 0.787], ["Nb", 0.3327, 0.7769, 0.6876], ["O", 0.2695, 0.6373, 0.6632], ["O", 0.8085, 0.4678, 0.963], ["O", 0.5109, 0.0934, 0.7587], ["Hf", 0.9032, 0.8099, 0.8061], ["O", 0.3197, 0.9009, 0.7382], ["O", 0.7654, 0.1499, 0.7452], ["O", 0.3096, 0.0106, 0.9559], ["O", 0.0438, 0.5094, 0.4824], ["O", 0.9224, 0.9975, 0.6835], ["O", 0.4777, 0.2055, 0.9489], ["O", 0.7082, 0.0501, 0.8445], ["O", 0.3431, 0.488, 0.7203], ["O", 0.0385, 0.5827, 0.5582], ["O", 0.2871, 0.1677, 0.7726], ["O", 0.6794, 0.2438, 0.4722], ["O", 0.3369, 0.557, 0.8771], ["Hf", 0.7598, 0.3465, 0.7589], ["O", 0.1929, 0.9918, 0.8019], ["Hf", 0.6922, 0.1057, 0.9061], ["O", 0.8, 0.5633, 0.516], ["O", 0.8833, 0.8734, 0.4482], ["Hf", 0.727, 0.5707, 0.8244], ["Hf", 0.4722, 0.5677, 0.7611], ["O", 0.5479, 0.5236, 0.477], ["Nb", 0.1416, 0.8589, 0.7568], ["O", 0.4165, 0.264, 0.6846], ["Hf", 0.5195, 0.3353, 0.8344], ["Hf", 0.9421, 0.4603, 0.534], ["Nb", 0.056, 0.1675, 0.9059], ["Hf", 0.6449, 0.6261, 0.5122], ["O", 0.5413, 0.9401, 0.8104], ["O", 0.1809, 0.1323, 0.559], ["O", 0.8732, 0.1354, 0.5689], ["O", 0.3823, 0.8653, 0.4499], ["Nb", 0.0211, 0.4863, 0.8055], ["O", 0.2007, 0.492, 0.9484], ["O", 0.4527, 0.7041, 0.7207], ["O", 0.2626, 0.4488, 0.524], ["O", 0.9977, 0.7677, 0.9475], ["O", 0.895, 0.0964, 0.91], ["O", 0.5385, 0.9909, 0.9058], ["O", 0.5563, 0.0142, 0.4782], ["Hf", 0.1657, 0.9018, 0.8569], ["Hf", 0.927, 0.9125, 0.9179], ["O", 0.6308, 0.6235, 0.9838], ["O", 0.321, 0.0355, 0.8733], ["Hf", 0.1043, 0.1575, 0.7859], ["O", 0.6576, 0.4981, 0.7665], ["O", 0.539, 0.6486, 0.8139], ["Nb", 0.3825, 0.6839, 0.8428], ["O", 0.2979, 0.6653, 0.5693], ["O", 0.214, 0.8974, 0.6662], ["O", 0.854, 0.3807, 0.7104], ["O", 0.0669, 0.4838, 0.6701], ["O", 0.0497, 0.3247, 0.5544], ["Hf", 0.2123, 0.4313, 0.89], ["O", 0.6473, 0.248, 0.8003], ["Hf", 0.0027, 0.3154, 0.6866], ["O", 0.7536, 0.282, 0.9019], ["O", 0.1054, 0.1733, 0.6534], ["O", 0.4465, 0.792, 0.9661], ["Hf", 0.4669, 0.33, 0.6314]]}, "structure_after_r2scan": {"lattice_angstrom": [[11.229, 0.0, 0.0], [0.0, 11.229, 0.0], [0.0, 0.0, 32.404]], "sites_fractional": [["Ge", 0.9952, 0.9818, 0.4533], ["Ge", 0.2651, 0.2671, 0.4309], ["Ge", 0.9922, 0.4686, 0.4341], ["Ge", 0.2645, 0.7694, 0.4334], ["Ge", 0.4879, 0.9657, 0.4322], ["Ge", 0.7725, 0.2702, 0.4274], ["Ge", 0.4917, 0.4744, 0.4307], ["Ge", 0.7682, 0.7788, 0.4316], ["Ge", 0.3763, 0.1179, 0.3914], ["Ge", 0.3763, 0.6245, 0.3901], ["Ge", 0.8902, 0.1075, 0.393], ["Ge", 0.8784, 0.6221, 0.3936], ["Si", 0.1289, 0.3734, 0.3866], ["Si", 0.1211, 0.8859, 0.3916], ["Si", 0.6324, 0.3784, 0.3846], ["Si", 0.6316, 0.8776, 0.3859], ["Si", 0.2483, 0.9979, 0.3481], ["Si", 0.25, 0.5019, 0.3471], ["Si", 0.7531, 0.0057, 0.3471], ["Si", 0.7541, 0.5059, 0.3467], ["Ge", 0.9988, 0.247, 0.3475], ["Ge", 0.0047, 0.7518, 0.3494], ["Ge", 0.5014, 0.2472, 0.3476], ["Ge", 0.5024, 0.7497, 0.3468], ["Ge", 0.1264, 0.1236, 0.3032], ["Ge", 0.3736, 0.3764, 0.3032], ["Ge", 0.1264, 0.6236, 0.3032], ["Ge", 0.3736, 0.8764, 0.3032], ["Ge", 0.6264, 0.1236, 0.3032], ["Ge", 0.8736, 0.3764, 0.3032], ["Ge", 0.6264, 0.6236, 0.3032], ["Ge", 0.8736, 0.8764, 0.3032], ["Ge", 0.0014, 0.9986, 0.2589], ["Ge", 0.2486, 0.2514, 0.2589], ["Ge", 0.0014, 0.4986, 0.2589], ["Ge", 0.2486, 0.7514, 0.2589], ["Ge", 0.5014, 0.9986, 0.2589], ["Ge", 0.7486, 0.2514, 0.2589], ["Ge", 0.5014, 0.4986, 0.2589], ["Ge", 0.7486, 0.7514, 0.2589], ["Ge", 0.3736, 0.1236, 0.2156], ["Ge", 0.3736, 0.6236, 0.2156], ["Ge", 0.8736, 0.1236, 0.2156], ["Ge", 0.8736, 0.6236, 0.2156], ["Si", 0.1264, 0.3764, 0.2156], ["Si", 0.1264, 0.8764, 0.2156], ["Si", 0.6264, 0.3764, 0.2156], ["Si", 0.6264, 0.8764, 0.2156], ["Si", 0.2486, 0.9986, 0.1733], ["Si", 0.2486, 0.4986, 0.1733], ["Si", 0.7486, 0.9986, 0.1733], ["Si", 0.7486, 0.4986, 0.1733], ["Ge", 0.0014, 0.2514, 0.1733], ["Ge", 0.0014, 0.7514, 0.1733], ["Ge", 0.5014, 0.2514, 0.1733], ["Ge", 0.5014, 0.7514, 0.1733], ["Ge", 0.1264, 0.1236, 0.13], ["Ge", 0.3736, 0.3764, 0.13], ["Ge", 0.1264, 0.6236, 0.13], ["Ge", 0.3736, 0.8764, 0.13], ["Ge", 0.6264, 0.1236, 0.13], ["Ge", 0.8736, 0.3764, 0.13], ["Ge", 0.6264, 0.6236, 0.13], ["Ge", 0.8736, 0.8764, 0.13], ["Ge", 0.0, 0.0022, 0.0864], ["Ge", 0.2464, 0.2538, 0.0871], ["Ge", 0.9992, 0.5022, 0.0848], ["Ge", 0.2476, 0.7518, 0.0839], ["Ge", 0.4982, 0.9988, 0.0853], ["Ge", 0.7447, 0.2566, 0.0857], ["Ge", 0.4966, 0.4971, 0.0848], ["Ge", 0.7478, 0.7524, 0.0872], ["Ge", 0.3607, 0.1193, 0.0439], ["Ge", 0.3652, 0.6164, 0.0398], ["Ge", 0.8693, 0.1281, 0.0448], ["Ge", 0.8656, 0.6246, 0.0422], ["Si", 0.128, 0.3797, 0.0427], ["Si", 0.124, 0.8829, 0.0417], ["Si", 0.623, 0.3764, 0.04], ["Si", 0.6254, 0.8737, 0.0437], ["Si", 0.2209, 0.0242, 0.9986], ["Si", 0.2635, 0.4706, 0.9964], ["Si", 0.7558, 0.994, 0.0051], ["Si", 0.7267, 0.5197, 0.9997], ["Ge", 0.0164, 0.2373, 0.0034], ["Ge", 0.9725, 0.7786, 0.003], ["Ge", 0.4702, 0.2604, 0.0019], ["Ge", 0.5212, 0.7228, 0.0035], ["Nb", 0.4481, 0.6329, 0.5992], ["O", 0.3361, 0.7939, 0.7985], ["Nb", 0.8466, 0.3733, 0.9124], ["O", 0.3504, 0.5506, 0.7996], ["O", 0.4277, 0.211, 0.5069], ["O", 0.6508, 0.2558, 0.63], ["Nb", 0.5765, 0.1548, 0.5057], ["Nb", 0.9236, 0.0003, 0.7431], ["O", 0.1204, 0.9763, 0.7313], ["O", 0.7899, 0.9153, 0.7747], ["O", 0.1061, 0.1191, 0.8518], ["O", 0.3791, 0.3723, 0.4414], ["O", 0.0947, 0.5176, 0.7589], ["O", 0.9204, 0.2452, 0.6326], ["O", 0.7495, 0.7358, 0.8369], ["Hf", 0.3912, 0.881, 0.9166], ["O", 0.104, 0.4944, 0.8561], ["O", 0.4456, 0.7577, 0.6383], ["O", 0.8117, 0.3713, 0.5676], ["O", 0.374, 0.3815, 0.9883], ["O", 0.5263, 0.1795, 0.8717], ["Hf", 0.3958, 0.9699, 0.7766], ["O", 0.0072, 0.1624, 0.7372], ["O", 0.4938, 0.7642, 0.8757], ["O", 0.8626, 0.3885, 0.8023], ["O", 0.8638, 0.9054, 0.9881], ["O", 0.0979, 0.3087, 0.7994], ["Hf", 0.1959, 0.585, 0.5253], ["O", 0.6788, 0.7407, 0.4739], ["Nb", 0.3733, 0.183, 0.9014], ["O", 0.9628, 0.2892, 0.8781], ["Hf", 0.6365, 0.8591, 0.8607], ["O", 0.4742, 0.4841, 0.623], ["O", 0.9812, 0.2858, 0.9524], ["O", 0.204, 0.6967, 0.729], ["Nb", 0.7839, 0.233, 0.594], ["O", 0.1998, 0.2195, 0.4757], ["O", 0.9637, 0.8543, 0.8643], ["Nb", 0.0912, 0.9722, 0.6612], ["O", 0.5771, 0.6503, 0.5642], ["O", 0.4675, 0.3498, 0.7732], ["O", 0.3706, 0.2632, 0.5852], ["O", 0.1029, 0.7783, 0.8138], ["Hf", 0.3515, 0.282, 0.7305], ["O", 0.6444, 0.1624, 0.5564], ["O", 0.0382, 0.9635, 0.6092], ["O", 0.6103, 0.4494, 0.8498], ["O", 0.6881, 0.0686, 0.9702], ["O", 0.9855, 0.8139, 0.75], ["O", 0.8836, 0.361, 0.451], ["O", 0.2619, 0.8125, 0.88], ["O", 0.2145, 0.698, 0.4773], ["O", 0.1815, 0.3232, 0.7157], ["O", 0.7481, 0.8969, 0.9084], ["Hf", 0.0453, 0.1438, 0.5888], ["O", 0.9957, 0.0037, 0.7975], ["O", 0.086, 0.9896, 0.9146], ["O", 0.1179, 0.1211, 0.9842], ["O", 0.2102, 0.2527, 0.9139], ["Nb", 0.1848, 0.5113, 0.7072], ["O", 0.8235, 0.4973, 0.8769], ["O", 0.9082, 0.6083, 0.8041], ["Hf", 0.2573, 0.2563, 0.5351], ["O", 0.363, 0.3309, 0.8658], ["Nb", 0.6699, 0.0523, 0.7873], ["Nb", 0.3412, 0.7508, 0.686], ["O", 0.268, 0.6093, 0.6646], ["O", 0.8032, 0.4553, 0.9641], ["O", 0.533, 0.0745, 0.7546], ["Hf", 0.9124, 0.7874, 0.8082], ["O", 0.3413, 0.8884, 0.7276], ["O", 0.7865, 0.1234, 0.748], ["O", 0.2997, 0.9766, 0.961], ["O", 0.0544, 0.4928, 0.4832], ["O", 0.933, 0.962, 0.6862], ["O", 0.4654, 0.1968, 0.9508], ["O", 0.7104, 0.0333, 0.8461], ["O", 0.3489, 0.4652, 0.7211], ["O", 0.053, 0.5657, 0.5602], ["O", 0.3034, 0.1445, 0.7677], ["O", 0.6786, 0.2396, 0.47], ["O", 0.3377, 0.5771, 0.8804], ["Hf", 0.7659, 0.322, 0.7586], ["O", 0.2236, 0.9723, 0.8027], ["Hf", 0.6841, 0.089, 0.9078], ["O", 0.8174, 0.5447, 0.514], ["O", 0.8807, 0.8685, 0.4525], ["Hf", 0.7318, 0.5552, 0.8229], ["Hf", 0.4852, 0.5402, 0.7597], ["O", 0.5567, 0.5066, 0.4784], ["Nb", 0.161, 0.8295, 0.7615], ["O", 0.4258, 0.2442, 0.679], ["Hf", 0.5241, 0.3168, 0.8316], ["Hf", 0.9574, 0.4444, 0.5358], ["Nb", 0.0471, 0.1627, 0.9054], ["Hf", 0.6621, 0.6077, 0.5111], ["O", 0.5502, 0.9223, 0.8083], ["O", 0.1873, 0.1076, 0.5582], ["O", 0.8785, 0.119, 0.5668], ["O", 0.3823, 0.863, 0.4509], ["Nb", 0.0259, 0.4553, 0.8066], ["O", 0.2051, 0.4981, 0.952], ["O", 0.458, 0.6737, 0.7192], ["O", 0.2696, 0.4348, 0.5248], ["O", 0.9963, 0.7598, 0.9504], ["O", 0.8853, 0.0864, 0.9147], ["O", 0.5399, 0.9739, 0.9046], ["O", 0.564, 0.0052, 0.4785], ["Hf", 0.1411, 0.9214, 0.8574], ["Hf", 0.9203, 0.9029, 0.9215], ["O", 0.6323, 0.6193, 0.9838], ["O", 0.3184, 0.0416, 0.8818], ["Hf", 0.126, 0.133, 0.7857], ["O", 0.6692, 0.4789, 0.7647], ["O", 0.5495, 0.6444, 0.8078], ["Nb", 0.3915, 0.6768, 0.8357], ["O", 0.3168, 0.6501, 0.567], ["O", 0.2144, 0.8596, 0.6616], ["O", 0.8668, 0.3458, 0.7114], ["O", 0.0684, 0.4576, 0.6719], ["O", 0.0657, 0.3041, 0.5555], ["Hf", 0.2349, 0.4463, 0.8933], ["O", 0.6605, 0.2251, 0.8016], ["Hf", 0.014, 0.2846, 0.6862], ["O", 0.7231, 0.2712, 0.9079], ["O", 0.1157, 0.1403, 0.6535], ["O", 0.4499, 0.7755, 0.9599], ["Hf", 0.4813, 0.3057, 0.6263]]}, "definitions": "The barrier for holes is the channel's valence edge less the insulator's, and that for electrons is the insulator's conduction edge less the channel's. By our own rule, the glass's valence edge passes over one filled level for every 20 anions, which in oxides usually puts it 0.2 to 0.7 eV under the highest, and with nitrogen can put it further. Its conduction edge passes over up to as many empty levels that are spread over fewer than ten atoms.", "run_times": ["r²SCAN and HSE06 on the channel's crystal in our DFT code (8 atoms): 227 s on 16 vCPUs (AMD EPYC).", "melt, quench and vibrations of the glass with PET-MAD, 6 runs (96 atoms): 1,964 to 2,461 s each on 4 vCPUs (AMD EPYC).", "r²SCAN relaxation of the glass in our DFT code, 6 runs (96 atoms): 124 to 821 s each on 16 vCPUs (AMD EPYC).", "levels of the glass in our DFT code, once with HSE06 and twice with dielectric-dependent PBE0, 6 runs (96 atoms): 454 to 756 s each on 16 vCPUs (AMD EPYC, Intel Xeon).", "melt and quench of the insulator on the channel with PET-MAD, 10 runs (216 atoms): 1,114 to 1,412 s each on 16 vCPUs (AMD EPYC).", "r²SCAN relaxation of the stack in our DFT code, 10 runs (216 atoms): 258 to 770 s each on 16 vCPUs (AMD EPYC, Intel Xeon)."]}